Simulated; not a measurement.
{"formula": "ZrTiMoCu", "space_group": "F-43m", "property": "plasma frequency and Fermi velocity", "method": {"name": "r²SCAN", "program": "The DFT code and BoltzTraP2 26.3.1", "known_error": "In our tests on 28 metals, its plasma frequencies missed the measured ones by 13% in the median and were mostly too high, most of all in the magnets Fe and FeSn, at 1.7 and 2.6 times the measured."}, "notes": ["BoltzTraP2 interpolated the bands from 120 irreducible k-points. The sums over the Fermi surface are at 300 K, without spin–orbit coupling. The plasma frequency is Drude's, unscreened. All electrons are taken to have one mean free path λ, which isn't calculated. Correlations that make electrons heavier are left out."], "structure": {"cell": {"a": 6.403}, "sites": [["Zr", "4a", 0, 0, 0], ["Ti", "4b", 0.5, 0.5, 0.5], ["Mo", "4c", 0.25, 0.25, 0.25], ["Cu", "4d", 0.75, 0.75, 0.75]], "relaxed_in": "r²SCAN", "starting_structure": "a calculated one from the Alexandria database"}, "values": {"plasma_frequency_eV": 4.51, "rms_fermi_velocity_1e5_m_per_s": 4.19, "resistivity_times_mean_free_path_1e-16_ohm_m2": 10.3}, "ground_state": {"method": "r²SCAN", "program": "dft", "energy_above_hull_meV_per_atom": 92, "magnetic_order": "none"}, "notes_on_the_results": {"notes": ["On their own k-mesh, these sums have 0.73 states per eV and atom at the Fermi level."]}, "run_times": {"this_property": ["r²SCAN single point with band energies, 3 runs (4 atoms, 9×9×9 k-mesh): from 6 s (bands at 47 k-points) to 17 s (bands at 320 k-points) on 4 vCPUs (AMD EPYC), summing to 30 s.", "BoltzTraP2, band interpolation and Boltzmann transport, 2 runs (4 atoms, 3 bands): 4 s (47 irreducible k-points) and 5 s (120 irreducible k-points) on 4 vCPUs (AMD EPYC).", "Together these used 2.6 vCPU-minutes."]}}